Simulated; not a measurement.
{"formula": "EuIrGe3", "space_group": "I4mm", "property": "Mössbauer parameters", "of": {"nucleus": "193Ir"}, "method": {"name": "r²SCAN", "program": "dft", "known_error": "These runs use the DFT code's usual PAW data, as the ground state did."}, "notes": ["The hyperfine field rests on the calculated magnetic order, leaves out its orbital and dipolar parts, which can be as large, and isn't given as a value. It has hardly been tested at this nucleus, and may be several times off.", "Spin–orbit coupling is left out, which can move the gradients at and beside Eu and Ir. In our tests it moved some heavy elements' by next to nothing, and Bi's in Bi₂Se₃ by over half.", "The gradients are those of the magnetic state, whose order, uneven filling of the orbitals or slight distortion can give a site a gradient or an asymmetry that the structure's symmetry forbids.", "The remaining notes are on the crystal's structure and ground state.", "r²SCAN puts Eu's filled 4f levels too high, which narrows the gap of a compound of divalent Eu or closes it, and its volume can be 5% too small.", "r²SCAN can choose the wrong magnetic order in a metal."], "values": {"sites": {"Ir": {"isomer_shift_mm_per_s": 0.2, "quadrupole_splitting_mm_per_s": -0.68, "Vzz_1e21_V_per_m2": -4.43, "asymmetry": 0.03, "Vzz_axis": "along c (towards a neighbouring Ge)", "contact_hyperfine_field_T": null}}}, "structure": {"cell": {"a": 4.426, "c": 10.055}, "sites": [["Eu", "2a", 0, 0, 0], ["Ir", "2a", 0, 0, 0.346], ["Ge", "2a", 0, 0, 0.5831], ["Ge", "4b", 0, 0.5, 0.2414]], "relaxed_in": "r²SCAN", "starting_structure": "a calculated one from the Materials Project"}, "ground_state": {"method": "r²SCAN", "program": "dft", "energy_above_hull_meV_per_atom": 0, "magnetic_order": "antiferromagnetic"}, "notes_on_the_results": {"notes": ["The parameters are for atoms at rest. Velocities are for the γ ray of 73 keV. The splitting has the sign of eQVzz, for the ground level's tabulated quadrupole moment Q of +751 mb (Stone, IAEA, INDC(NDS)-0833, 2021).", "At Ir the calculation gives a contact hyperfine field of size 1.3 T.", "By Löwdin's projections in the DFT code, Ir's d orbitals hold 8.09 electrons, and dxy + dx²−y² − (dxz + dyz)/2 − dz² is −0.06, with z along the axis of Vzz. These counts move charge from anions to cations, so they compare only between sites with like neighbours, and to about 0.03 electron. A positive imbalance makes Vzz more positive, but uneven p orbitals, which aren't counted, often outweigh it.", "The isomer shift is against Ir metal, from the density at the nucleus by a straight line that is fitted to the measured shifts of 7 sites. So few sites make the known error itself unsure, and five of them are complex ions, which we calculated in salts of our own choice.", "The remaining notes are on the crystal's structure and ground state.", "Spin–orbit coupling takes the ground state's density of states at the Fermi level from 0.46 to 0.58 per eV per atom."]}, "run_times": {"this_property": ["r²SCAN single point with electric field gradients (10 atoms, 2,304 k-points, spin-polarised): 5.1 min on 16 vCPUs (Intel Xeon).", "r²SCAN single point with electric field gradients on a coarser k-mesh as a check (10 atoms, 960 k-points, spin-polarised): 74 s on 16 vCPUs (Intel Xeon).", "r²SCAN single point (10 atoms, 512 k-points, spin-polarised): 90 s on 16 vCPUs (AMD EPYC).", "Together these used 2.1 vCPU-hours."]}}